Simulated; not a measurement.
{"title": "The resistivity that dilute Cl adds to Al6Re", "method": "Plane-wave PAW DFT in our DFT code, at 570 eV with a Fermi–Dirac smearing of 0.1 eV. In a small cell of 56 sites, r²SCAN relaxed each defect from one or more shaken starts with no symmetry, and the lowest end was searched for lower electronic and magnetic states in each functional but LAK, which is run without spin, and only where r²SCAN finds no moment. A moment that gains under 0.01 eV is dropped. That form, and up to two within 0.2 eV of it, were then relaxed with their symmetry held in a large cell of 224 sites at the crystal's own lattice, which chose between them. The resistivity is that of a lone defect in the infinite metal, to all orders in the large cell's self-consistent potential (on 3×3×3 k-points), and is averaged over its equivalent sites and orientations. One at.% is one defect for each 100 of the crystal's atoms. At the Al site 8e and the Al site 8f, a separate search in that small cell began with the guest in holes beside the empty site, or in the place of an unlike neighbour that had moved onto it. A few of its lowest new ends were further starts, and were ranked in the large cell too. One is taken if it's lower by about 0.02 eV or more. At the Al site 8f, a lower form of another sort, with the guest well off that site or a host atom off its own, is given separately, as a pair. Its gain is from the final runs, while the energies of the next lowest ends are the relaxations', so the two can differ. PBEsol, RPBE and LAK take the same structure, scaled to their own volume of the crystal. It's the cold, dilute limit, with no phonons, clusters or Kondo effect, and with no spin–orbit coupling unless that is named.", "our tests": "In our r²SCAN tests on about ten symmetric defects in six good metals, a denser mesh or a smearing of 0.04 eV changed the resistivity by at most 2%, and a cell of half the size by at most 4% (or 5% for one very weak scatterer). On 28 impurities' places, about twice as many fresh starts of the same kinds found nothing lower by more than about 0.01 eV, but other kinds of start often did. The functionals' spread is no bound on the error. Every guest between the sites also had a separate search, which began with it in a host atom's place. That found a lower form for about one in twelve, all in compounds, and their records give that form or tell of it. About half of all the guests between the sites also had a wider search in VASP, which led to a form lower than ours for about 4% of them, so some of the rest probably have one too. Where H, B, C, N, O, F, P, S, Cl or Ar stands for a host atom, it was also searched from farther off that site. That found a lower form or pair at about one site in five, as their records say. Other guests had that search only in a few roomy hosts. About 600 of the searched sites also had a wider search in VASP, which led to a still lower form or pair at about 4% of them, so some of the rest probably have one too.", "lab check": "This method passed its lab check on elemental metals. The main method differed from the measured residual resistivities of 67 solutes and vacancies, in 12 elemental metals, by 30% on average, where our limit for passing is 35%. The 6 vacancies were off by a factor of 1.6 on average (5 too high), and the 12 solutes in cobalt by a factor of 1.6 on average (11 too low). The worst was a magnetic solute, too low by a factor of 4.9 in r²SCAN, but within a quarter in three other functionals. The main method differed from 6 less certain values, among them Ru's only two, by a factor of 2.3 on average. We found no measurement for Rh, Ir or a compound.", "host": {"formula": "Al6Re", "structure": "space group Cmcm", "space group": "Cmcm (63)", "a, b and c in r²SCAN, Å": [7.588, 6.575, 8.999]}, "defects": [{"defect": "Cl between the sites", "the added resistivity in the dilute limit, in µΩ·cm per at.%, as a mean over directions": {"r²SCAN": 44.1, "PBEsol": 45.4, "RPBE": 46.5, "LAK": 42.4}, "the methods' range, as % of their mean": 9, "that resistivity along each axis, in r²SCAN": {"a": 74.3, "b": 30.7, "c": 27.4}, "that resistivity from the small cell, in r²SCAN": {"relaxed": 41.3, "relaxed, with spin–orbit coupling": 43.6}, "the relaxed defect, in r²SCAN": {"nearest atoms' distances from it, Å (and those of their sites in the perfect crystal)": ["2 Al at 2.26 (1.84)", "2 Al at 2.53 (1.68)"], "largest move of a host atom, Å": 0.85, "swelling of the crystal at a fixed number of sites, Å³, from the stress": 15.8}, "search": {"starts": 4, "of which ended in this form": 2, "next lowest ends, in r²SCAN": [{"eV higher, in the small cell": 0.88, "nearest atoms": {"Al": 4}, "shortest distance, Å": 2.2}, {"eV higher, in the small cell": 1.68, "nearest atoms": {"Al": 3, "Re": 1}, "shortest distance, Å": 2.23}]}, "doubts": ["Some of these results are doubtful; see the notes after them."], "notes_on_the_results": {"doubts": ["Defects add very much in this crystal, as they do in semimetals. The value is only the slope at vanishing concentration, with the pure, cold crystal's Fermi level. A whole at.% would shift and blur the bands, and may add far less, as it may at room temperature.", "A host atom has moved 0.85 Å from its site, so the name says only how the defect began, and the method is less reliable for it."]}}, {"defect": "Cl bound to a vacancy on the Al site 8e", "the added resistivity in the dilute limit, in µΩ·cm per at.%, as a mean over directions": {"r²SCAN": 68.8, "PBEsol": 68.7, "RPBE": 70.2, "LAK": 71.1}, "the methods' range, as % of their mean": 3, "that resistivity along each axis, in r²SCAN": {"a": 103.0, "b": 53.3, "c": 50.3}, "that resistivity from the small cell, in r²SCAN": {"relaxed": 72.0, "with the host's atoms left on their sites": 63.9, "relaxed, with spin–orbit coupling": 76.9}, "the relaxed defect, in r²SCAN": {"nearest atoms' distances from it, Å (and those of their sites in the perfect crystal)": ["2 Al at 2.26 (1.96)", "2 Al at 2.80 (2.64)"], "largest move of a host atom, Å": 0.33, "distance from the site's middle, Å": 0.95, "swelling of the crystal at a fixed number of sites, Å³, from the stress": 10.4}, "search": {"starts": 3, "of which ended in this form": 2, "next lowest ends, in r²SCAN": [{"eV higher, in the large cell": 0.04, "nearest atoms": {"Al": 3, "Re": 1}, "shortest distance, Å": 2.34}]}, "doubts": ["Some of these results are doubtful; see the notes after them."], "notes_on_the_results": {"doubts": ["Defects add very much in this crystal, as they do in semimetals. The value is only the slope at vanishing concentration, with the pure, cold crystal's Fermi level. A whole at.% would shift and blur the bands, and may add far less, as it may at room temperature."]}}, {"defect": "Cl bound to a vacancy on the Al site 8f", "the added resistivity in the dilute limit, in µΩ·cm per at.%, as a mean over directions": {"r²SCAN": 84.3, "PBEsol": 85.5, "RPBE": 89.1, "LAK": 85.7}, "the methods' range, as % of their mean": 6, "that resistivity along each axis, in r²SCAN": {"a": 131.0, "b": 67.0, "c": 54.9}, "that resistivity from the small cell, in r²SCAN": {"relaxed": 82.0, "with the host's atoms left on their sites": 72.4, "relaxed, with spin–orbit coupling": 83.5}, "the relaxed defect, in r²SCAN": {"nearest atoms' distances from it, Å (and those of their sites in the perfect crystal)": ["1 Re at 2.44 (2.45)", "1 Al at 2.51 (2.39)", "1 Al at 2.53 (2.28)", "1 Al at 2.72 (2.67)", "1 Al at 2.79 (2.58)", "1 Al at 2.99 (3.04)", "1 Al at 3.00 (2.83)"], "largest move of a host atom, Å": 0.26, "distance from the site's middle, Å": 0.71, "swelling of the crystal at a fixed number of sites, Å³, from the stress": 6.7}, "search": {"starts": 2, "of which ended in this form": 2}, "doubts": ["Some of these results are doubtful; see the notes after them."], "notes_on_the_results": {"doubts": ["Defects add very much in this crystal, as they do in semimetals. The value is only the slope at vanishing concentration, with the pure, cold crystal's Fermi level. A whole at.% would shift and blur the bands, and may add far less, as it may at room temperature.", "In r²SCAN it's only metastable, since the same atoms are 0.46 eV lower as a pair: Cl near the Al site 8f, with its atom gone and one or more others displaced."]}}, {"defect": "Cl bound to a vacancy on the Al site 8g", "the added resistivity in the dilute limit, in µΩ·cm per at.%, as a mean over directions": {"r²SCAN": 96.0, "PBEsol": 98.0, "RPBE": 99.7, "LAK": 93.4}, "the methods' range, as % of their mean": 7, "that resistivity along each axis, in r²SCAN": {"a": 155.0, "b": 69.4, "c": 63.8}, "that resistivity from the small cell, in r²SCAN": {"relaxed": 82.6, "with the host's atoms left on their sites": 96.9, "relaxed, with spin–orbit coupling": 88.3}, "the relaxed defect, in r²SCAN": {"nearest atoms' distances from it, Å (and those of their sites in the perfect crystal)": ["1 Al at 2.24 (1.87)", "1 Re at 2.53 (2.49)"], "largest move of a host atom, Å": 0.62, "distance from the site's middle, Å": 0.93, "swelling of the crystal at a fixed number of sites, Å³, from the stress": 8.1}, "search": {"starts": 2, "of which ended in this form": 2}, "doubts": ["Some of these results are doubtful; see the notes after them."], "notes_on_the_results": {"doubts": ["Defects add very much in this crystal, as they do in semimetals. The value is only the slope at vanishing concentration, with the pure, cold crystal's Fermi level. A whole at.% would shift and blur the bands, and may add far less, as it may at room temperature."]}}, {"defect": "Cl bound to a vacancy on the Re site", "the added resistivity in the dilute limit, in µΩ·cm per at.%, as a mean over directions": {"r²SCAN": 159.0, "PBEsol": 162.0, "RPBE": 168.0, "LAK": 162.0}, "the methods' range, as % of their mean": 6, "that resistivity along each axis, in r²SCAN": {"a": 257.0, "b": 111.0, "c": 109.0}, "that resistivity from the small cell, in r²SCAN": {"relaxed": 156.0, "with the host's atoms left on their sites": 145.0, "relaxed, with spin–orbit coupling": 161.0}, "the relaxed defect, in r²SCAN": {"nearest atoms' distances from it, Å (and those of their sites in the perfect crystal)": ["2 Al at 2.35 (1.98)", "2 Al at 2.53 (2.12)"], "largest move of a host atom, Å": 0.5, "distance from the site's middle, Å": 1.27, "swelling of the crystal at a fixed number of sites, Å³, from the stress": 12.4}, "search": {"starts": 2, "of which ended in this form": 2}, "doubts": ["Some of these results are doubtful; see the notes after them."], "notes_on_the_results": {"doubts": ["Defects add very much in this crystal, as they do in semimetals. The value is only the slope at vanishing concentration, with the pure, cold crystal's Fermi level. A whole at.% would shift and blur the bands, and may add far less, as it may at room temperature.", "Even the large cell's outer half moves by 0.04 Å (rms), where under 0.01 is usual, so the defect's resistivity and energy may depend on the cell."]}}], "lower pairs": [{"defect": "Cl near the Al site 8f, with its atom gone and one or more others displaced", "the added resistivity in the dilute limit, in µΩ·cm per at.%, as a mean over directions": {"r²SCAN": 66.6, "PBEsol": 66.8, "RPBE": 68.5, "LAK": 64.0}, "the methods' range, as % of their mean": 7, "its energy less that of Cl bound to a vacancy on the Al site 8f, which has the same atoms, eV": {"r²SCAN": -0.46, "PBEsol": -0.3, "RPBE": -0.28}, "that resistivity along each axis, in r²SCAN": {"a": 107.0, "b": 47.0, "c": 45.4}, "that resistivity from the small cell, in r²SCAN": {"relaxed": 62.9, "relaxed, with spin–orbit coupling": 65.7}, "the relaxed defect, in r²SCAN": {"nearest atoms' distances from it, Å (and those of their sites in the perfect crystal)": ["2 Al at 2.47 (2.31)", "1 Re at 2.49 (2.55)", "1 Al at 2.75 (1.69)", "2 Al at 2.94 (2.84)", "1 Al at 3.07 (3.16)"], "largest move of a host atom, Å": 1.09, "distance from the site's middle, Å": 1.12, "its distance from the nearest site, which is Al's, Å": 1.12, "host atoms that moved over 1 Å": ["Al by 1.09 Å, to 1.09 Å from the nearest site, which is its own"], "swelling of the crystal at a fixed number of sites, Å³, from the stress": 3.0}, "search": {"starts": 4, "of which ended in this form": 1, "next lowest ends, in r²SCAN": [{"eV higher, in the large cell": 0.14, "nearest atoms": {"Al": 3}, "shortest distance, Å": 2.26}, {"eV higher, in the large cell": 0.49, "nearest atoms": {"Re": 1, "Al": 6}, "shortest distance, Å": 2.44}]}, "doubts": ["Some of these results are doubtful; see the notes after them."], "notes_on_the_results": {"doubts": ["Defects add very much in this crystal, as they do in semimetals. The value is only the slope at vanishing concentration, with the pure, cold crystal's Fermi level. A whole at.% would shift and blur the bands, and may add far less, as it may at room temperature.", "A host atom has moved 1.09 Å from its site, so the method is less reliable for it."]}}], "where it sits": {"about": "Each place's energy over the lowest one's, in eV, with any host atom that it replaces returned to the crystal. Vibrations are left out, and this doesn't say how much dissolves. Those of the lower pairs that have a displaced host atom are left out of all this, and can be the lowest near a bound. The energies depend on the host's chemical potentials, and are given at the two outer bounds, where one of its own point defects costs nothing. A compound that forms a second phase first can stop an eV or more short of either. A functional is left out if those defects lack it, or if in it they would form by themselves. A place that is lowest at both bounds is lowest at any composition, and otherwise these don't settle it.", "at the bound that is rich in Al": {"between the sites": {"r²SCAN": 0.66, "PBEsol": 0.7, "RPBE": 0.8}, "bound to a vacancy on the Al site 8e": {"r²SCAN": 1.61, "PBEsol": 1.61, "RPBE": 1.52}, "bound to a vacancy on the Al site 8f": {"r²SCAN": 1.31, "PBEsol": 1.16, "RPBE": 1.22}, "bound to a vacancy on the Al site 8g": {"r²SCAN": 1.48, "PBEsol": 1.64, "RPBE": 1.57}, "bound to a vacancy on the Re site": {"r²SCAN": 0.0, "PBEsol": 0.0, "RPBE": 0.0}}, "at the bound that is rich in Re": {"between the sites": {"r²SCAN": 0.0, "PBEsol": 0.0, "RPBE": 0.0}, "bound to a vacancy on the Al site 8e": {"r²SCAN": 0.5, "PBEsol": 0.48, "RPBE": 0.31}, "bound to a vacancy on the Al site 8f": {"r²SCAN": 0.2, "PBEsol": 0.02, "RPBE": 0.0}, "bound to a vacancy on the Al site 8g": {"r²SCAN": 0.37, "PBEsol": 0.51, "RPBE": 0.36}, "bound to a vacancy on the Re site": {"r²SCAN": 2.02, "PBEsol": 1.89, "RPBE": 1.74}}, "halfway between those": {"between the sites": {"r²SCAN": 0.0, "PBEsol": 0.0, "RPBE": 0.0}, "bound to a vacancy on the Al site 8e": {"r²SCAN": 0.72, "PBEsol": 0.69, "RPBE": 0.52}, "bound to a vacancy on the Al site 8f": {"r²SCAN": 0.43, "PBEsol": 0.24, "RPBE": 0.21}, "bound to a vacancy on the Al site 8g": {"r²SCAN": 0.59, "PBEsol": 0.72, "RPBE": 0.56}, "bound to a vacancy on the Re site": {"r²SCAN": 0.68, "PBEsol": 0.6, "RPBE": 0.47}}}, "series": ["The resistivity of Cl between the sites in conductors for wiring (those whose own defects typically add over 60 µΩ·cm per at.%)", "The resistivity of foreign atoms between the sites of Al6Re", "The resistivity of Cl in place of an atom in conductors for wiring (those whose own defects typically add over 60 µΩ·cm per at.%)", "The resistivity of foreign atoms on the Al site 8e of Al6Re", "The resistivity of foreign atoms on the Al site 8f of Al6Re", "The resistivity of foreign atoms on the Al site 8g of Al6Re", "The resistivity of foreign atoms on the Re site of Al6Re", "The resistivity of Cl paired with a vacancy or a displaced atom in conductors for wiring (those whose own defects typically add over 60 µΩ·cm per at.%)"], "structures, in r²SCAN": {"crystal": {"primitive vectors, Å": [[3.7939, -3.2875, 0.0], [3.7939, 3.2875, 0.0], [0.0, 0.0, 8.9985]], "atoms, Å": ["Al 2.4623 0 0", "Al 5.1256 0 4.4993", "Al 5.1256 0 0", "Al 2.4623 0 4.4993", "Al 3.7939 -2.4164 5.4038", "Al 3.7939 2.4164 0.9045", "Al 3.7939 -2.4164 8.094", "Al 3.7939 2.4164 3.5947", "Al 5.1655 -1.9208 2.2496", "Al 2.4224 1.9208 6.7489", "Al 2.4224 -1.9208 2.2496", "Al 5.1655 1.9208 6.7489", "Re 3.7939 0.2799 2.2496", "Re 3.7939 -0.2799 6.7489"], "supercell, in primitive vectors": [[-2, 2, -1], [-2, 2, 1], [2, 2, 1]]}, "Cl between the sites": {"place in the crystal, Å": [3.794, 3.15, 6.749], "nearest atoms, from there": ["Cl 0 0 0", "Al -1.648 -1.544 0", "Al 1.648 -1.544 0", "Al 0 1.529 -2.013", "Al 0 1.529 2.013", "Al 2.385 2.06 0", "Al -2.385 2.06 0", "Al 0 -0.77 3.15", "Al 0 -0.77 -3.15", "Re 0 3.269 0", "Al 2.459 0.121 2.251", "Al -2.459 0.121 2.251", "Al 2.459 0.121 -2.251", "Al -2.459 0.121 -2.251", "Re 0 -3.501 0", "Re 3.825 -0.146 0", "Re -3.825 -0.146 0", "Al -1.334 -3.153 2.262", "Al 1.334 -3.153 2.262", "Al 1.334 -3.153 -2.262", "Al -1.334 -3.153 -2.262", "Al -1.394 3.722 2.202", "Al 1.394 3.722 2.202", "Al 1.394 3.722 -2.202", "Al -1.394 3.722 -2.202"]}, "Cl bound to a vacancy on the Al site 8e": {"place in the crystal, Å": [2.462, 0.0, 0.0], "nearest atoms, from there": ["Cl -0.954 0 0", "Al 2.487 0 0", "Re 1.369 -0.288 -2.363", "Re 1.369 0.288 2.363", "Al 1.311 -2.386 -0.935", "Al 1.311 2.386 0.935", "Al -1.024 -1.413 -2.417", "Al -1.024 1.413 2.417", "Al -0.029 1.926 -2.363", "Al -0.029 -1.926 2.363", "Al -2.749 0.866 -1.075", "Al -2.749 -0.866 1.075", "Al -1.139 -3.385 0.028", "Al -1.139 3.385 -0.028", "Al 2.689 1.918 -2.254", "Al 2.689 -1.918 2.254", "Al 1.342 -4.126 0.919", "Al 1.342 4.126 -0.919", "Al -2.449 0.906 -3.675", "Al -2.449 -0.906 3.675", "Re -2.456 3.024 -2.274", "Re -2.456 -3.024 2.274", "Al 0.012 -0.012 -4.551", "Al 0.012 0.012 4.551", "Al 3.751 -1.373 -2.237", "Al 3.751 1.373 2.237"]}, "Cl bound to a vacancy on the Al site 8f": {"place in the crystal, Å": [3.794, -2.416, 5.404], "nearest atoms, from there": ["Cl 0.528 0.376 -0.277", "Re 0.039 2.138 1.333", "Al -0.063 -1.8 -1.797", "Al -0.026 -0.073 2.625", "Al -2.466 -1.052 -0.936", "Al 2.482 -1.083 -0.886", "Al -2.403 1.05 1.304", "Al -1.351 -2.222 1.367", "Al 1.382 -2.253 1.442", "Al -1.348 2.625 -0.913", "Al 1.339 2.676 -0.951", "Al 2.52 1.09 1.548", "Al -1.354 0.491 -3.177", "Al 1.361 0.517 -3.252", "Re -3.781 -1.154 1.326", "Re -0.008 2.725 -3.182", "Re 3.802 -1.155 1.365", "Al 1.322 -4.013 -0.908", "Al -3.747 1.526 -1.786", "Al -1.332 -4.13 -0.927", "Al -2.459 -0.867 3.593", "Al 2.459 -0.894 3.626", "Al 3.768 1.598 -1.851", "Al -1.324 2.383 3.579", "Al 1.316 2.419 3.609", "Re 0.002 -4.441 1.332", "Al -1.36 4.332 1.386"]}, "Cl bound to a vacancy on the Al site 8g": {"place in the crystal, Å": [5.165, -1.921, 2.25], "nearest atoms, from there": ["Cl -0.894 -0.247 0", "Re -1.41 2.225 0", "Re 2.518 -1.132 0", "Al 1.126 -1.366 -2.222", "Al 1.126 -1.366 2.222", "Al 2.326 1.016 -1.326", "Al 2.326 1.016 1.326", "Al -3.073 0.261 0", "Al -0.049 2.074 2.286", "Al -0.049 2.074 -2.286", "Al 0.992 -3.222 0", "Al 1.042 3.261 0", "Al -1.344 -2.624 -1.828", "Al -1.344 -2.624 1.828", "Al -1.39 -0.483 -3.175", "Al -1.39 -0.483 3.175", "Al -2.733 1.923 -2.278", "Al -2.733 1.923 2.278", "Re -1.364 -4.393 0", "Al 3.78 -1.398 2.257", "Al 3.78 -1.398 -2.257", "Al 1.057 0.545 -4.474", "Al 1.057 0.545 4.474", "Al -3.828 -1.326 2.248", "Al -3.828 -1.326 -2.248", "Al -1.411 4.353 -1.339", "Al -1.411 4.353 1.339"]}, "Cl bound to a vacancy on the Re site": {"place in the crystal, Å": [3.794, 0.28, 2.25], "nearest atoms, from there": ["Cl 0 -1.005 0.773", "Al 0 2.006 -1.324", "Al 0 2.157 1.302", "Al -1.394 -0.18 -2.286", "Al 1.394 -0.18 -2.286", "Al 2.428 1.152 -0.019", "Al -2.428 1.152 -0.019", "Al 1.426 -2.411 -0.451", "Al -1.426 -2.411 -0.451", "Al 1.443 0.115 2.524", "Al -1.443 0.115 2.524", "Al 0 -2.492 -2.901", "Al 3.667 -1.084 1.328", "Al -3.667 -1.084 1.328", "Al 3.726 -1.106 -1.312", "Al -3.726 -1.106 -1.312", "Al 0 -2.736 3.242", "Al 2.447 2.979 2.249", "Al -2.447 2.979 2.249", "Al 2.452 2.975 -2.25", "Al -2.452 2.975 -2.25", "Re 0 -0.545 -4.493", "Re 0 -0.529 4.542", "Al 0 -4.411 1.283", "Al 1.41 4.386 -0.005", "Al -1.41 4.386 -0.005", "Al 0 -4.592 -1.501"]}, "Cl near the Al site 8f, with its atom gone and one or more others displaced": {"place of the site that lost its atom, Å": [3.794, -2.416, 5.404], "nearest atoms, from there": ["Cl 0 -0.401 1.048", "Al 0 -1.656 -1.755", "Re 0 2.056 1.43", "Al 2.464 -0.934 -0.921", "Al -2.464 -0.934 -0.921", "Al 1.323 2.34 -0.876", "Al -1.323 2.34 -0.876", "Al 2.499 1.097 1.409", "Al -2.499 1.097 1.409", "Al -1.521 -2.32 1.388", "Al 1.521 -2.32 1.388", "Al 1.375 0.466 -3.125", "Al -1.375 0.466 -3.125", "Al 0 0.582 3.615", "Re 0 2.672 -3.142", "Re 3.818 -1.142 1.35", "Re -3.818 -1.142 1.35", "Al 1.332 -4.031 -0.918", "Al -1.332 -4.031 -0.918", "Al 2.459 -0.866 3.614", "Al -2.459 -0.866 3.614", "Al 3.794 1.521 -1.797", "Al -3.794 1.521 -1.797", "Re 0 -4.377 1.348", "Al -1.361 4.323 1.246", "Al 1.361 4.323 1.246"]}}, "run_times": ["r²SCAN relaxation of the perfect crystal in our DFT code (14 atoms): 39 s on 8 vCPUs (Intel Xeon).", "r²SCAN relaxations from several starts, without symmetry, in our DFT code, 8 runs (56 to 57 atoms): 161 to 1,541 s each on 16 vCPUs (AMD EPYC, Intel Xeon, Intel Xeon 6975P-C, Intel Xeon Platinum 8259CL).", "r²SCAN search for lower electronic states in our DFT code, 6 runs (56 to 57 atoms): 192 to 972 s each on 16 vCPUs (AMD EPYC, AMD EPYC 9755, Intel Xeon).", "PBEsol stresses of the perfect crystal, for its volume, in our DFT code (14 atoms): 70 s on 8 vCPUs (AMD EPYC).", "PBEsol search for lower electronic states in our DFT code, 6 runs (56 to 57 atoms): 79 to 284 s each on 16 vCPUs (AMD EPYC, Intel Xeon, Intel Xeon 6975P-C).", "RPBE stresses of the perfect crystal, for its volume, in our DFT code (14 atoms): 71 s on 8 vCPUs (AMD EPYC).", "RPBE search for lower electronic states in our DFT code, 6 runs (56 to 57 atoms): 93 to 187 s each on 16 vCPUs (AMD EPYC, Intel Xeon, Intel Xeon Platinum 8488C).", "r²SCAN relaxation in our DFT code, 8 runs (224 to 225 atoms): 320 to 1,829 s each on 16 vCPUs (AMD EPYC, Intel Xeon, Intel Xeon 6975P-C).", "r²SCAN residual resistivity in our DFT code, 15 runs (56 to 225 atoms): 96 to 1,401 s each on 16 vCPUs (AMD EPYC, AMD EPYC 9755, Intel Xeon, Intel Xeon 6975P-C).", "PBEsol residual resistivity in our DFT code, 6 runs (224 to 225 atoms): 254 to 1,284 s each on 16 vCPUs (AMD EPYC, Intel Xeon, Intel Xeon 6975P-C).", "RPBE residual resistivity in our DFT code, 6 runs (224 to 225 atoms): 425 to 680 s each on 16 vCPUs (AMD EPYC, AMD EPYC 9755, Intel Xeon, Intel Xeon 6975P-C).", "LAK stresses of the perfect crystal, for its volume, in our DFT code (14 atoms): 175 s on 8 vCPUs (Intel Xeon).", "LAK residual resistivity in our DFT code, 6 runs (224 to 225 atoms): 370 to 945 s each on 16 vCPUs (AMD EPYC, AMD EPYC 9R45, Intel Xeon).", "r²SCAN+SOC residual resistivity in our DFT code, 6 runs (56 to 57 atoms): 526 to 1,412 s each on 16 vCPUs (AMD EPYC, AMD EPYC 9755, AMD EPYC 9R45, Intel Xeon).", "r²SCAN single point on the perfect supercell in our DFT code, 2 runs (56 to 224 atoms): 18 to 35 s each on 16 vCPUs (AMD EPYC).", "PBEsol single point on the perfect supercell in our DFT code (224 atoms): 33 s on 16 vCPUs (AMD EPYC).", "RPBE single point on the perfect supercell in our DFT code (224 atoms): 41 s on 16 vCPUs (AMD EPYC).", "r²SCAN stresses of the perfect crystal, for its volume, in our DFT code (14 atoms): 123 s on 8 vCPUs (Intel Xeon).", "residual resistivity in our DFT code, with no result as it passed its time limit: 36,004 s on 16 vCPUs (Intel Xeon).", "r²SCAN residual resistivity in our DFT code (224 atoms): 5,033 s on one H100."]}